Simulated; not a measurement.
{"formula": "HfZrFeIr", "space_group": "F-43m", "property": "Mössbauer parameters", "of": {"nucleus": "193Ir"}, "method": {"name": "r²SCAN", "program": "dft", "known_error": "In our tests its isomer shifts missed 7 measured ones by 0.12 mm/s on average, of a range of 2.5, but none was in an alloy."}, "notes": ["The parameters are for atoms at rest. They are calculated with harder PAW data than usual. Velocities are for the γ ray of 73 keV.", "The hyperfine field rests on the calculated magnetic order, leaves out its orbital and dipolar parts, which can be as large, and isn't given as a value. It has hardly been tested at this nucleus, and may be several times off.", "The isomer shift is against Ir metal, from the density at the nucleus by a straight line that is fitted to the measured shifts of 7 sites. So few sites make the known error itself unsure, and five of them are complex ions, which we calculated in salts of our own choice.", "The values leave out spin–orbit coupling.", "The remaining notes are on the crystal's structure and ground state.", "r²SCAN puts the magnetic metals Cr, Fe and Co too low in energy beside many of their compounds, so one that has been made can seem unstable, most of all where that element is among its competing phases.", "r²SCAN can give a metal moments that are too large, or that the real one lacks, and can choose the wrong order."], "structure": {"cell": {"a": 6.476}, "sites": [["Hf", "4a", 0, 0, 0], ["Zr", "4b", 0.5, 0.5, 0.5], ["Fe", "4c", 0.25, 0.25, 0.25], ["Ir", "4d", 0.75, 0.75, 0.75]], "relaxed_in": "r²SCAN", "starting_structure": "a calculated one from the Alexandria database"}, "values": {"sites": {"Ir": {"isomer_shift_mm_per_s": 2.12, "quadrupole_splitting_mm_per_s": 0, "contact_hyperfine_field_T": null}}}, "ground_state": {"method": "r²SCAN", "program": "dft", "energy_above_hull_meV_per_atom": 55, "magnetic_order": "ferromagnetic"}, "notes_on_the_results": {"notes": ["At Ir the calculation gives a contact hyperfine field of +116.1 T, counted as positive along the crystal's net spin moment.", "By Löwdin's projections, Ir's d orbitals hold 7.93 electrons. These counts move charge from anions to cations, so they compare only between sites with like neighbours, and to about 0.03 electron."]}, "run_times": {"this_property": ["r²SCAN single point with electric field gradients (4 atoms, 25×25×25 k-mesh, spin-polarised, 800 eV cutoff): 1.9 min on 16 vCPUs (AMD EPYC).", "r²SCAN single point with electric field gradients (4 atoms, 18×18×18 k-mesh, spin-polarised, 800 eV cutoff): 2.3 min on 4 vCPUs (AMD EPYC).", "r²SCAN single point (4 atoms, 3,456 k-points, spin-polarised): 60 s on 4 vCPUs (AMD EPYC).", "Together these used 43 vCPU-minutes."]}}